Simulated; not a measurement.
{"formula": "ZrSnF6", "space_group": "Cmme", "property": "electronic permittivity and Born charges", "method": {"name": "HSE06 perturbation theory, with the ions held, on the structure from r²SCAN+rVV10", "program": "dft", "known_error": "In our tests of HSE06 on 19 crystals without moments, the electronic permittivity was typically 2% from the measured one, and at worst 35% too low."}, "notes": ["The indices and the reflectance, at normal incidence, hold well below the gap and above the vibrations, and the polarisability is by Clausius and Mossotti's relation. A single permittivity is a mean over directions, and the single index and the reflectance follow from the mean electronic permittivity. The principal indices are listed lowest first, and the birefringence is their spread.", "Tensors have x along a and y in the plane of a and b, and a Born tensor is that of the atom at its site's listed position, with a row for each direction of the field. An element's sites are numbered in the structure's order.", "The values leave out spin–orbit coupling.", "The remaining notes are on the crystal's structure and ground state.", "The gap of a halide in r²SCAN+rVV10 is typically 25 to 35% too narrow, by our tests."], "caution": "Some of these results are doubtful; see the notes after them.", "values": {"electronic_permittivity": 2.9, "refractive_index": 1.7, "principal_refractive_indices": [1.666, 1.715, 1.729], "birefringence": 0.063, "reflectance_below_the_gap": 0.068, "electronic_polarisability_Å3_per_formula_unit": 10.2, "electronic_permittivity_tensor": [[2.99, 0, 0], [0, 2.94, 0], [0, 0, 2.78]], "born_charges_e": [{"site": "Zr", "mean": 5.2, "tensor": [[5.24, 0, 0], [0, 5.43, 0], [0, 0, 4.92]]}, {"site": "Sn", "mean": 3.43, "tensor": [[3.37, 0, 0], [0, 3.74, 0], [0, 0, 3.18]]}, {"site": "F1", "mean": -1.35, "tensor": [[-1.84, 0, 0], [0, -1.12, 0.47], [0, 0.48, -1.1]]}, {"site": "F2", "mean": -1.48, "tensor": [[-1.23, 0.54, 0.53], [0.54, -1.73, -1.07], [0.44, -1.03, -1.47]]}]}, "structure": {"cell": {"a": 7.385, "b": 11.405, "c": 5.23}, "sites": [["Zr", "4a", 0.25, 0, 0], ["Sn", "4g", 0, 0.25, 0.4847], ["F", "8m", 0, 0.0626, 0.8222], ["F", "16o", 0.1813, 0.1319, 0.2494]], "relaxed_in": "r²SCAN+rVV10", "starting_structure": "a guess, made by putting other elements into another crystal's structure, and relaxing or resizing it with learned potentials"}, "ground_state": {"method": "r²SCAN+rVV10", "program": "dft", "energy_above_hull_meV_per_atom": 7, "magnetic_order": "none"}, "notes_on_the_results": {"notes": ["Those differ slightly, which adds to the error of any difference between the runs, and can by itself fail a check.", "The field's k-mesh was a little too coarse. So HSE06's response is corrected by two thirds of the change that r²SCAN shows from that mesh to a converged one, since HSE06's electronic permittivity changed by about that share in our tests. Uncorrected, the mean electronic permittivity is 2.89.", "Light that passes straight through the layers has indices of 1.715 and 1.729, which differ by 0.014.", "The structure's stability wasn't tested in HSE06. In r²SCAN+rVV10 a vibration at Γ is imaginary, at 51i cm⁻¹.", "The remaining notes are on the crystal's structure and ground state.", "The crystal lies 7 meV per atom above another structure of this formula, a measured one (COD 1567866) in space group P2/c."]}, "run_times": {"this_property": ["HSE06 single point (16 atoms, 16 k-points): 25 s on 16 vCPUs (Intel Xeon).", "HSE06 DFPT permittivity and Born charges with their ground state (16 atoms, 16 k-points): 17 min on 16 vCPUs (Intel Xeon).", "r²SCAN DFPT permittivity and Born charges with their ground state (16 atoms, 16 k-points): 2.2 min on 4 vCPUs (Intel Xeon).", "r²SCAN DFPT permittivity and Born charges with their ground state (16 atoms, 54 k-points, further k-points of its own for the field's response): 28 s on 16 vCPUs (Intel Xeon).", "Together these used 4.8 vCPU-hours."]}}